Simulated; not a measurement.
{"formula": "ZnO", "space_group": "P6_3mc", "property": "a dopant's or impurity's charge states, levels and formation energy", "of": {"defect": "Li on Zn's site"}, "series": ["Guests on Zn's site in ZnO (P6_3mc)", "Li on Zn's site in different crystals"], "results": {"r²SCAN": {"method": {"name": "r²SCAN supercell at one k-point, searched from several starting structures in PBEsol, corrected for its size, and set against HSE06's band edges, with the energies of the states that are stable or nearly so from a larger supercell of 140 atoms", "program": "VASP 6.6.1 for the supercells and the alignment of the band edges, and our DFT code for the host's permittivities, gap in HSE06 and competing phases, with our own scripts for the search, the relaxations and the size correction", "known_error": "As it's run here, 23 levels of single acceptors were 0.20 eV from measured ones on average, or 48% of their mean depth, and mostly too deep. It gave no value for 1 more, which may be the harder ones. The tests of the method as it's run here weren't blind: the calculation, and our rules for which values count, were refined after results on those cases had been seen, though nothing was fitted to them. With earlier builds and no larger supercell, a blind test missed our pass mark on 15 acceptors, whose depths were 0.20 eV from measured ones on average (75% of the mean depth), and mostly too large. Localised holes have come out as much as 0.8 eV too deep, which for Zn in Ga₂O₃ was 108% of the measured depth. Formation energies were checked only for 8 interstitial 3d metals in Si, and were 0.43 eV (16%) from measured ones on average, and mostly too low.", "formation_energies": "They are VASP's, all raised by 0.08 eV, which is our DFT code's difference from it on single points at a charge of −1, each with its own elements. That is because VASP's PAW files here are lighter."}, "values": {"host_band_gap_in_HSE06_eV": 2.54, "stable_charges": [0, -1], "further_charges_may_be_stable": true, "transition_levels": [{"charges": "0/-1", "rests_on": "the carrier's orbital in the distorted cell without it, which avoids self-interaction", "above_valence_band_eV": 0.37, "below_conduction_band_eV": 2.18}], "formation_energy_with_fermi_level_at_valence_band_top_eV": {"+1": 2.36, "0": 1.73, "-1": 2.09}, "formation_energy_with_fermi_level_in_mid_gap_eV": 0.82, "growth_for_these_energies": {"favours_the_defect": "most", "chemical_potentials_from_elements_at_0_K_eV": {"Li": -2.48, "Zn": -2.18}, "in_equilibrium_with": ["O₂ gas at 1000 K and 1 bar", "solid Li₁₀Zn₄O₉ from the Materials Project"]}, "unpaired_electrons": {"0": 1, "-1": 0}}, "bader_charges": {"method": "Bader's partition of r²SCAN's density in our DFT code, on VASP's structures and spins, in units of e. They are usually much smaller than formal charges.", "by_the_cell's_charge": {"−1": {"guest": 0.89, "atom_that_it_replaces": 1.29, "nearest_neighbours": [{"element": "O", "count": 4, "mean_charge": -1.33, "in_the_perfect_crystal": -1.29}]}}}, "second_code": {"method": "Our DFT code repeated the stable states in r²SCAN as single points on VASP's structures and spins, with its own PAW files and its own energies of the elements. It then searched each for a lower electronic state, with the spin free and the atoms held. The structures, the band edges, any change in a larger supercell and any hydrogen-like estimate are taken from the first calculation, so those aren't checked. For a localised carrier only the closed shell at its structure was repeated, since its energy is taken from that.", "levels_above_valence_band": {"(0/−1)": {"VASP_eV": 0.37, "dft_eV": 0.37, "difference_as_percent_of_the_gap": 0.3}}, "formation_energy_from_the_elements_in_mid_gap": {"VASP_eV": 0.45, "dft_eV": 0.53, "difference_as_percent": 18.0}, "search_by_charge": {"−1": "It found no state more than 0.05 eV lower."}}}, "HSE06": {"method": {"name": "HSE06 supercell at one k-point, with the atoms relaxed from where r²SCAN left them after a search in PBEsol, and corrected for its size, with r²SCAN's changes of energy in a larger supercell of 140 atoms", "program": "Our DFT code, after the semilocal runs in VASP 6.6.1, with our own scripts for the search, the relaxations and the size correction", "known_error": "As it's run here, 22 levels of single acceptors were 0.12 eV from measured ones on average, or 29% of their mean depth. It gave no value for 2 more, which may be the harder ones. The tests of the method as it's run here weren't blind: the calculation, and our rules for which values count, were refined after results on those cases had been seen, though nothing was fitted to them. It usually binds a localised hole less deeply than the study in r²SCAN does."}, "values": {"host_band_gap_eV": 2.54, "stable_charges": [0, -1], "further_charges_may_be_stable": true, "transition_levels": [{"charges": "0/-1", "above_valence_band_eV": null, "below_conduction_band_eV": null}]}}, "DD-RSH-CAM": {"method": {"name": "DD-RSH-CAM supercell at one k-point, with the atoms relaxed from where r²SCAN left them after a search in PBEsol, and from its own state with a further hole, and corrected for its size, with r²SCAN's changes of energy in a larger supercell of 140 atoms", "program": "Our DFT code, after the semilocal runs in VASP 6.6.1, with our own scripts for the search, the relaxations and the size correction", "known_error": "As it's run here, 20 levels of single acceptors were 0.53 eV from measured ones on average, or 122% of their mean depth, and mostly too deep. We count that as a miss. It gave no value for 4 more, which may be the harder ones. The tests of the method as it's run here weren't blind: the calculation, and our rules for which values count, were refined after results on those cases had been seen, though nothing was fitted to them. Localised holes have come out over 1 eV too deep, which for Li in MgO is over 150% of the measured depth."}, "values": {"host_band_gap_eV": 3.94, "stable_charges": [1, 0, -1], "further_charges_may_be_stable": true, "transition_levels": [{"charges": "+1/0", "above_valence_band_eV": 0.76, "below_conduction_band_eV": 3.18}, {"charges": "0/-1", "above_valence_band_eV": 1.38, "below_conduction_band_eV": 2.56}]}}}, "formation_energy_from_the_elements_in_mid_gap": {"about": "The guest comes from its element at 0 K, and any atom that it replaces returns to its own, so no compound limits their chemical potentials. The Fermi level is in the middle of HSE06's gap, and each method has its own lowest charge there. The elements have r²SCAN's structures and magnetic orders in each method, but for weak moments and moves worth under 0.05 eV, and any change that r²SCAN found in a larger supercell is added in each, unless the notes on HSE06 say otherwise. Unless it's noted otherwise, the r²SCAN and rev-vdW-DF2 values are VASP's, shifted by our DFT code's difference from it on single points in r²SCAN. The HSE06 value comes from the same code and supercells as its levels, with no dispersion forces. The rev-vdW-DF2 value comes from single points in VASP on r²SCAN's structures and spins, at each charge within 0.5 eV of the lowest in r²SCAN. HSE06's and rev-vdW-DF2's formation energies haven't been checked against measurements.", "r²SCAN": {"program": "VASP, shifted towards our DFT code", "charge": -1, "energy_eV": 0.53}, "HSE06": {"program": "our DFT code", "charge": -1, "energy_eV": 0.61, "by_charge_with_fermi_level_at_valence_band_top_eV": {"−1": 1.88}}, "rev-vdW-DF2": {"program": "VASP, shifted towards our DFT code", "charge": -1, "energy_eV": 0.3}, "agreement": {"on_the_sign": "they agree", "spread_eV": 0.31, "spread_as_percent_of_the_mean_size": 65}}, "explaining_quantities": {"about": "These are for the first supercell, and the charges that came out stable, except those whose energy is only an estimate. Each functional relaxes from the last one's structure, and stops once it's predicted to gain under 8 meV more (16 in r²SCAN, after its first step), so distances may be a few hundredths of an Å off its own minimum, or still the last one's. One k-point can split bonds that should be equal, by as much as 6% for a soft centre in a narrow gap, and so a splitting of that size doesn't show a real distortion. A guest's move off its site may be false too. Orbitals are Kohn–Sham ones at the supercell's one k-point, which misses the band edges, and count from that functional's own valence-band top with no correction for the cell's charge, so they aren't transition levels. The nearest atoms needn't all be bonded.", "host_band_edges_on_r²SCAN's_structure_with_the_mean_potentials_aligned": {"r²SCAN": {"valence_band_top_eV": 0.0, "conduction_band_bottom_eV": 1.23}, "HSE06": {"valence_band_top_eV": -0.91, "conduction_band_bottom_eV": 1.63}}, "host_static_permittivity_in_r²SCAN_principal_values": [8.8, 8.8, 9.7], "r²SCAN": {"moments_and_shares": "within VASP's atomic spheres", "nearest_atoms_of_the_replaced_atom_Å": {"O": [1.97, 1.97, 1.97, 1.98]}, "by_charge": {"0": {"nearest_atoms_Å": {"O": [1.9, 1.91, 1.93, 2.35]}, "guest_off_its_site_Å": 0.2, "largest_move_of_a_host_atom_Å": 0.18, "percent_of_the_trapped_carrier_on_the_guest": 0}, "-1": {"no_atom_moved_in_this_functional": true, "nearest_atoms_Å": {"O": [1.96, 1.96, 1.97, 1.97]}, "guest_off_its_site_Å": 0.01, "largest_move_of_a_host_atom_Å": 0.06, "the_cell's_moment_μB": 0, "highest_filled_orbital": {"eV": -0.01, "percent_on_the_guest": 0}, "lowest_empty_orbital": {"eV": 2.25, "percent_on_the_guest": 0}}}}, "HSE06": {"moments_and_shares": "Hirshfeld's and Voronoi's, in our DFT code", "nearest_atoms_of_the_replaced_atom_Å": {"O": [1.97, 1.97, 1.97, 1.98]}, "by_charge": {"-1": {"no_atom_moved_in_this_functional": true, "nearest_atoms_Å": {"O": [1.96, 1.96, 1.97, 1.97]}, "guest_off_its_site_Å": 0.01, "largest_move_of_a_host_atom_Å": 0.06, "the_cell's_moment_μB": 0, "highest_filled_orbital": {"eV": -0.01, "percent_on_the_guest": 0}, "lowest_empty_orbital": {"eV": 3.54, "percent_on_the_guest": 0}}}}, "DD-RSH-CAM": {"moments_and_shares": "Hirshfeld's and Voronoi's, in our DFT code", "nearest_atoms_of_the_replaced_atom_Å": {"O": [1.97, 1.97, 1.97, 1.98]}, "by_charge": {"+1": {"nearest_atoms_Å": {"O": [1.86, 1.87, 1.91, 1.91]}, "guest_off_its_site_Å": 0.36, "largest_move_of_a_host_atom_Å": 0.93, "the_cell's_moment_μB": 0, "highest_filled_orbital": {"eV": -0.14, "percent_on_the_guest": 0}, "lowest_empty_orbital": {"eV": 4.68, "percent_on_the_guest": 1}}, "0": {"nearest_atoms_Å": {"O": [1.89, 1.89, 1.9, 2.53]}, "guest_off_its_site_Å": 0.31, "largest_move_of_a_host_atom_Å": 0.25, "the_cell's_moment_μB": 1, "moment_on_the_guest_μB": 0.01, "highest_filled_orbital": {"eV": -0.12, "percent_on_the_guest": 0}, "lowest_empty_orbital": {"eV": 3.32, "percent_on_the_guest": 4}}, "-1": {"nearest_atoms_Å": {"O": [1.97, 1.97, 1.99, 1.99]}, "guest_off_its_site_Å": 0.01, "largest_move_of_a_host_atom_Å": 0.06, "the_cell's_moment_μB": 0, "highest_filled_orbital": {"eV": -0.01, "percent_on_the_guest": 1}, "lowest_empty_orbital": {"eV": 4.95, "percent_on_the_guest": 1}}}}}, "structure": {"host": {"relaxed_in": "r²SCAN", "relaxed_by": "our DFT code", "cell": {"a": 3.235, "c": 5.212}, "sites": [["Zn", "2b", "1/3", "2/3", 0], ["O", "2b", "1/3", "2/3", 0.3796]], "starting_structure": "a measured one from the Crystallography Open Database"}, "defect_in_r²SCAN": {"supercell_vectors_Å": [[9.706, 0.0, 0.0], [4.853, 8.406, 0.0], [0.0, 0.0, 10.423]], "the_16_nearest_atoms_from_the_guest_by_charge_Å": {"0": [["O", -0.17, -0.11, 1.89], ["O", -0.15, 1.77, -0.7], ["O", 1.47, -1.04, -0.7], ["O", -1.92, -1.12, -0.75], ["Zn", 1.45, 2.67, -0.07], ["Zn", -0.16, 1.73, 2.51], ["Zn", 3.06, -0.1, -0.07], ["Zn", 1.43, -1.03, 2.51], ["Zn", -0.16, 1.76, -2.65], ["Zn", 1.46, -1.04, -2.65], ["Zn", -1.74, 2.69, -0.06], ["Zn", 1.47, -2.88, -0.06], ["Zn", -1.75, -1.02, 2.54], ["O", -0.17, -0.11, -3.31], ["Zn", -3.4, -0.07, -0.04], ["Zn", -1.76, -1.04, -2.72]], "-1": [["O", -1.6, -0.93, -0.62], ["O", 0.01, 1.86, -0.62], ["O", 0.0, 0.0, 1.97], ["O", 1.63, -0.93, -0.62], ["Zn", 0.0, 1.84, -2.56], ["Zn", -1.6, -0.93, -2.56], ["Zn", 1.6, -0.93, -2.56], ["Zn", -1.59, -0.92, 2.57], ["Zn", 0.0, 1.83, 2.57], ["Zn", 1.59, -0.92, 2.57], ["Zn", -3.19, -0.01, 0.0], ["Zn", -1.58, 2.77, 0.0], ["Zn", -1.6, -2.76, 0.0], ["Zn", 1.6, 2.77, -0.01], ["Zn", 1.62, -2.76, 0.0], ["Zn", 3.21, -0.01, 0.0]]}}}, "notes": {"on all the methods": ["Charges from +1 to −1 were calculated, in a supercell of 72 atoms whose images lie 9.7 Å apart. There, at one mean-value k-point, away from Γ, VASP relaxed 15 defect structures with PBEsol, and then, with r²SCAN, the best at each charge that the defect held. A relaxation stops, often at its first step in the second functional, once it is predicted to gain under 4 meV more in the first or 8 meV in the second (16 after its first step), and that gain is counted. One that runs out of steps may have up to 50 meV left. The size correction (after Kumagai and Oba) uses a static permittivity of 8.8 to 9.7 by axis. Of the structures in PBEsol, 4 began from random distortions, at a charge of −1. Where PBEsol left other forms near the best there, the lowest few were relaxed in r²SCAN too. That stage found no clearly lower state that is counted.", "Only the nearest neighbours are listed, so longer bonds may be left out.", "Every value leaves out spin–orbit coupling, which in r²SCAN narrows the host's gap by 0.02 eV (2%).", "The host was relaxed with its symmetry kept. On a coarser k-mesh that both codes took, VASP's gap with the supercell's PAW files differs from our DFT code's in HSE06 by −0.058 eV (−2.3%), and in DD-RSH-CAM by −0.083 eV (−2.1%). The conduction-band bottom is set by our DFT code's gap, so depths below it from VASP's cells would change by as much against VASP's own.", "DD-RSH-CAM's share of exact exchange comes from the electronic permittivity in r²SCAN, and wasn't made self-consistent. Fitted to the screening in the random-phase approximation on r²SCAN's bands, its inverse range is 1.40 Å⁻¹.", "The search can still miss a lower structure. In 91 settled defects of a random sample, twelve further random starting structures at each charge that they held lowered the least energy at some Fermi level by over 0.1 eV in 11, in r²SCAN's first supercell. The median of those falls was 0.4 eV (17% of the gap), and the largest 1.9 eV. Counting unstable charges too, 27 of 424 states fell by over 0.1 eV. This record's values include no such further random structures.", "To scale any error here, 0.1 eV is 3.9% of this crystal's gap in HSE06. The tests and other runs of ours that the methods' notes cite mostly used earlier builds of the programs."], "on r²SCAN": ["Aligned by the mean electrostatic potential, HSE06's valence-band top lies 0.92 eV below r²SCAN's, and its conduction-band bottom 0.40 eV above r²SCAN's, whose gap is 1.23 eV with the supercell's settings. Unless it is said below, a deep level stays put while those edges move, so its depth changes by that edge's shift.", "With r²SCAN, VASP also relaxed the states that are stable or nearly so in a larger supercell, of 140 atoms whose images lie 12.4 Å apart, and corrected them likewise. That changed their energies by +0.12 eV at 0 with the hole trapped and −0.01 eV at −1. The results include those changes, while the structures are the first cell's. Any other charge takes the change of the nearest one that was repeated without a trapped carrier. Counting from the valence-band top, the first cell alone gave (0/−1) at 0.50 eV. A still larger cell might move (0/−1) by up to as much again, either way.", "At the level (0/−1) the hole is localised on a single O (one with 1 Li and 3 Zn neighbours), though it is at the point of spreading. Its energy is taken from the orbital that it empties, in the distorted cell with that orbital filled, since r²SCAN would spread it out, and moves with the valence-band top from r²SCAN to HSE06. It isn't known whether the defect can turn positive, since no starting structure put a second hole into the first one's distortion.", "At a charge of −1, it has 4 O at 1.97 Å, where Zn had 4 O at 1.97 Å. At a charge of 0 the defect has the localised hole. 38% of its orbital is on one O, with 8% on another O and 6% on one Zn nearby. The first O's 3 bonds to Zn, of 1.93 Å, lengthen by 0.03 Å, and its bond to Li, of 1.96 Å, lengthens by 0.39 Å. The O moves 0.23 Å relative to those neighbours.", "At a charge of +1 it or the atoms near it can rearrange, but the best such structure that was found misses being stable by 0.63 eV where it comes nearest: it has 4 O at 1.87 to 1.93 Å, where Zn had 4 O at 1.97 Å, and lies 0.4 Å off the site, and 2 O atoms have moved 0.9 Å off their sites, and two O have formed a bond of 1.54 Å.", "The following capture's numbers are only for information, and aren't settled, since the carrier is loosely trapped, and in an earlier test in GaN such a one's emission came out 0.8 eV too low, or 23% of its gap. At a charge of 0 the defect can capture an electron from the conduction-band bottom, which frees 2.18 eV. Its luminescence isn't settled, since its relaxation energy depends too much on the supercell, so these numbers are only for information. The atoms then move, by 1.8 amu^½ Å in mass-weighted distance, and give 0.47 eV to phonons, so the emission peaks at 1.70 eV. That relaxation includes its change of −0.25 eV from the first supercell to the larger one in r²SCAN. Of the first supercell's 0.72 eV, 0.26 eV is the correction for the cell's size, mostly for the ions' polarisation beyond it. The motion and its forces are only those within the cell. By the forces that set off that motion, the phonons' mean energy is 52 meV, and so the Huang–Rhys factor is 9.1. That makes the band 0.37 eV wide at half its height in the cold, and 0.42 eV at 300 K. The two states' parabolas cross 1.5 eV up, which is the classical barrier to capture without light. Any error in HSE06's gap passes into these energies.", "O₂ is taken as no richer than at 1000 K and 1 bar, and all else is at 0 K. With the Fermi level less than 0.45 eV below the conduction-band bottom its energy is below zero, so it would form until it had pushed the Fermi level back.", "In GaN, two holes that spread as far over their neighbours as this one still came out about 0.2 eV too deep, or 6% of its gap, in the larger supercell. HSE06 often makes so wide a gap too narrow, by a few tenths of an eV or, in the widest, by over 2 eV, so levels may lie further from one edge or both than is given, and one just inside the true gap may be missed. The edges' error also passes into the formation energies of charged states, and of those with a shallow or localised carrier.", "The chemical potentials rest on energies at 0 K in r²SCAN, by our DFT code, of the elements, the host and any competing phases, each relaxed within its symmetry and searched for lower magnetic states in small cells. Those phases were picked from lists of known and predicted crystals by earlier calculations and learned potentials' estimates, so one may have been missed. Unmeasured cells that seem to be only the host with a little of the guest weren't counted."], "on HSE06": ["Our DFT code then relaxed the perfect cell and three of the defect's structures in HSE06, on the same lattice. The perfect cell's atoms hardly moved. The valence-band top and the gap of 2.54 eV are HSE06's by our DFT code for the crystal's own cell, whose atoms were relaxed likewise, but on a k-mesh and with its symmetry kept. That hardly changed the gap.", "At each structure's end our DFT code searched for a lower electronic state, with the net spin free. The atoms were held in that search, so it can miss a state that is lower only once they have moved. For the states that count it found none more than 0.03 eV lower.", "With r²SCAN, VASP also relaxed the states that are stable or nearly so in a larger supercell, of 140 atoms whose images lie 12.4 Å apart, and corrected them likewise. That changed their energies by +0.12 eV at 0 and −0.01 eV at −1. HSE06 wasn't run in that cell, and its energies at those charges are given the same changes. A still larger cell might move a level by up to as much again, either way. Any other charge takes the change of the nearest one that was repeated without a trapped carrier. Where its own hole is spread and not trapped, that state takes the change of the one without it.", "As the Fermi level rises through the gap, the defect's charge goes from 0 to −1. (0/−1) isn't settled: at a charge of 0, the study in r²SCAN, with self-interaction taken out, traps its hole, and the hybrid binds it less than that study does, and by under 0.6 eV if at all, starting from a structure from that study. It isn't known whether the defect can turn positive.", "Counting from the valence-band top, the study from r²SCAN's energies, in the same gap, has (0/−1) at 0.37 eV. That study's energy at a charge of 0 isn't plain r²SCAN's, whose self-interaction tends to spread a carrier. The trapped hole's energy is taken from its orbital, as calculated in the same structure without that carrier.", "At a charge of −1, it has 4 O at 1.97 Å, where Zn had 4 O at 1.97 Å.", "At a charge of +1 it can rearrange, but the best such structure that was found misses being stable by 0.20 eV where it comes nearest: it has 4 O at 1.86 to 1.91 Å, where Zn had 4 O at 1.97 Å, and lies 0.4 Å off the site, and 2 O atoms have moved 0.9 Å off their sites, and two O have formed a bond of 1.49 Å.", "The defect's own relaxation in HSE06 gained 0.05 eV at +1 and 0.00 eV at −1. With self-interaction taken out, the study in r²SCAN traps a hole 0.37 eV from the valence-band top, at a charge of 0. Methods can differ by half an eV or more on such a carrier, even on one structure.", "These further numbers aren't settled. A state at a charge of 0 isn't counted, since a carrier is bound less than in r²SCAN with its self-interaction taken out. If it is counted, then by HSE06's own states, at +1, 0 and −1, (0/−1) lies 0.12 eV above the valence-band top.", "No starting structure put a second hole into the first one's distortion, so a state with two may lie lower than any here, which would deepen its level or add one.", "HSE06 often makes so wide a gap too narrow, by a few tenths of an eV or, in the widest, by over 2 eV, so levels may lie further from one edge or both than is given, and one just inside the true gap may be missed."], "on DD-RSH-CAM": ["Our DFT code then relaxed the perfect cell and four of the defect's structures in DD-RSH-CAM, on the same lattice. The perfect cell's atoms hardly moved. The valence-band top and the gap of 3.94 eV are DD-RSH-CAM's by our DFT code for the crystal's own cell, whose atoms were relaxed likewise, but on a k-mesh and with its symmetry kept. That hardly changed the gap. DD-RSH-CAM's share of exact exchange falls from 100% at short range to 23% at long range, which is the inverse of the crystal's electronic permittivity, and is half way between at 0.3 Å.", "At each structure's end our DFT code searched for a lower electronic state, with the net spin free. The atoms were held in that search, so it can miss a state that is lower only once they have moved. For the states that count it found none more than 0.03 eV lower.", "At a charge of +1 the defect was also relaxed from this hybrid's state at a charge of 0, with a further hole put on another O nearby, which gave no clearly lower state with that hole trapped.", "With r²SCAN, VASP also relaxed the states that are stable or nearly so in a larger supercell, of 140 atoms whose images lie 12.4 Å apart, and corrected them likewise. That changed their energies by +0.12 eV at 0 and −0.01 eV at −1. DD-RSH-CAM wasn't run in that cell, and its energies at those charges are given the same changes. A still larger cell might move a level by up to as much again, either way. Any other charge takes the change of the nearest one that was repeated without a trapped carrier. Where its own hole is spread and not trapped, that state takes the change of the one without it.", "Counting from the valence-band top, the study from r²SCAN's energies, in HSE06's gap of 2.5 eV, has (0/−1) at 0.37 eV. That puts (0/−1) 2.18 eV below HSE06's conduction-band bottom. That study's energy at a charge of 0 isn't plain r²SCAN's, whose self-interaction tends to spread a carrier. The trapped hole's energy is taken from its orbital, as calculated in the same structure without that carrier.", "At a charge of −1, it has 4 O at 1.98 Å, where Zn had 4 O at 1.97 Å. At a charge of 0, with one unpaired electron and 87% of the atoms' spin on one O, it has 3 O at 1.89 Å, where Zn had 4 O at 1.97 Å (of which 1 O is now 2.53 Å away), and lies 0.3 Å off the site. At a charge of +1, it has 4 O at 1.86 to 1.91 Å, where Zn had 4 O at 1.97 Å, and lies 0.4 Å off the site, and 2 O atoms have moved 0.9 Å off their sites, and two O have formed a bond of 1.46 Å.", "The defect's own relaxation in DD-RSH-CAM gained 0.11 eV at +1, 0.23 eV at 0 and 0.01 eV at −1. With self-interaction taken out, the study in r²SCAN traps a hole 0.37 eV from the valence-band top, at a charge of 0. Methods can differ by half an eV or more on such a carrier, even on one structure.", "Of that relaxation, 0.27 eV is the correction for the cell's size, mostly for the ions' polarisation beyond it. The motion and its forces are only those within the cell. By the forces that set off that motion, the phonons' mean energy is 44 meV, and so the Huang–Rhys factor is 31. That makes the band 0.57 eV wide at half its height in the cold, and 0.69 eV at 300 K. The two states' parabolas cross 0.27 eV up, which is the classical barrier to capture without light. Any error in DD-RSH-CAM's gap passes into these energies. Stiff modes rule the phonons' mean energy, so the Huang–Rhys factor is a lower bound. This hybrid's light, as it's calculated here, wasn't checked against measurement.", "In our tests on oxides of Zn, Cd or main-group metals, DD-RSH-CAM's gap was usually wider than the measured one, in nine of them by 0.7 eV on average. So this gap may be too wide, and levels may lie nearer one edge or both than is given.", "The search can miss holes that are trapped on separate anions, and the hybrid was given a further start for them only where its notes say so, on one choice of atoms. So a state with several holes may lie lower than any here, by some tenths of an eV or more, which would move or add levels on the valence band's side.", "This Li has no valence electron left to give once the defect's charge is −1, so at +1 the further holes are on the host's atoms."]}, "run_times": ["HSE06 single point, with a search for lower states, in our DFT code (72 atoms): 14 s on one H200.", "HSE06 relaxation, with a search for lower states, in our DFT code, 3 runs (72 atoms): 10 to 15 s each on one H200.", "HSE06 band edges of the host in our DFT code (4 atoms): 7 s on 16 vCPUs (AMD EPYC).", "HSE06 relaxation of the host's own cell in our DFT code (4 atoms): 24 s on 8 vCPUs (Intel Xeon).", "HSE06 band edges of the host in our DFT code (4 atoms): 31 s on 8 vCPUs (Intel Xeon).", "HSE06 relaxation, with a search for lower states, in our DFT code (72 atoms): 24 s on one H100.", "DD-RSH-CAM single point, with a search for lower states, in our DFT code, 2 runs (72 atoms): 15 to 22 s each on one H200.", "DD-RSH-CAM relaxation, with a search for lower states, in our DFT code, 4 runs (72 atoms): 16 to 43 s each on one H200.", "DD-RSH-CAM band edges of the host in our DFT code (4 atoms): 9 s on 16 vCPUs (AMD EPYC).", "DD-RSH-CAM relaxation of the host's own cell in our DFT code (4 atoms): 46 s on 8 vCPUs (Intel Xeon).", "DD-RSH-CAM band edges of the host in our DFT code (4 atoms): 44 s on 8 vCPUs (Intel Xeon).", "DD-RSH-CAM relaxation, with a search for lower states, in our DFT code (72 atoms): 1,909 s on 8 vCPUs (AMD EPYC).", "HSE06 single point of a reference in our DFT code, 2 runs (1 to 2 atoms): 10 to 28 s each on 8 vCPUs (AMD EPYC).", "r²SCAN single point, with a search for lower states, in our DFT code, 3 runs (72 atoms): 28 to 39 s each on 8 vCPUs (AMD EPYC).", "r²SCAN single point of a reference in our DFT code, 2 runs (1 to 2 atoms): 3 to 6 s each on 8 vCPUs (AMD EPYC)."]}